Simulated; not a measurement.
{"formula": "YGa2BO6", "space_group": "C2/c", "property": "orbital make-up of the electronic states", "method": {"name": "r²SCAN, with Löwdin's projections of the states", "program": "our DFT code", "known_error": "In our tests on 61 crystals, our DFT code and VASP agreed within 0.05 eV on a centre and 1 point on a share nine times in ten, but another choice of orbitals often changes a share by 10 to 60% of itself, and typically moves a centre by 0.1 eV, or by 0.3 for an early metal's d and 0.7 for a metal's p."}, "notes": ["Our DFT code projects the states on free atoms' orbitals, made orthogonal by Löwdin's method, and our own script averages over energy, so counts and shares are approximate.", "A shell's centre is the mean energy of the middle 80% of its filled states, over all its element's atoms, and its marks are the means around their 10% and 90% points. Its count includes its share of the bonds, so a formally empty shell has one too.", "What a shell has below the lowest energy that is counted, as in the 2s bands of N, O and F, is left out, so its count can be short.", "Energies are from the valence-band top, and states are counted down to −12 eV, or −17 for Ga 4s. A shell may have gaps between its marks, so its centre is a mean and needn't be a level. Weight in a distant band can pull a mark far out, and the centre too.", "The shares of the highest filled and the lowest empty state are means over any states that are degenerate with them. Those within 0.3 eV can differ, since a flatter band nearby can outweigh that state.", "The d shell of Y is wide enough to take in part of the neighbours' states, so its weight in the filled states can be too high.", "The remaining notes are on the crystal's structure and ground state.", "The gap in r²SCAN is typically 20 to 30% too narrow, by our tests."], "caution": "Some of these results are doubtful; see the notes after them.", "structure": {"cell": {"a": 10.333, "b": 8.498, "c": 5.88, "beta": 117.74}, "sites": [["Y", "4e", 0, 0.1737, 0.25], ["Ga", "8f", 0.1984, 0.433, 0.1473], ["B", "4e", 0, 0.8221, 0.25], ["O", "8f", 0.0859, 0.2636, 0.9843], ["O", "8f", 0.0994, 0.0755, 0.6931], ["O", "8f", 0.1631, 0.4021, 0.4277]], "relaxed_in": "r²SCAN", "starting_structure": "a calculated one from the Alexandria database"}, "values": {"filled_shells": {"Y 4d": {"electrons_per_atom": 1.1, "centre_eV": -2.44, "lower_mark_eV": -5.5, "upper_mark_eV": -0.8}, "Ga 4s": {"electrons_per_atom": 0.5, "centre_eV": -5.63, "lower_mark_eV": -7.5, "upper_mark_eV": -2.9}, "Ga 4p": {"electrons_per_atom": 0.8, "centre_eV": -3.36, "lower_mark_eV": -6.0, "upper_mark_eV": -1.5}, "B 2p": {"electrons_per_atom": 1.0, "centre_eV": -4.91, "lower_mark_eV": -6.4, "upper_mark_eV": -2.8}, "O 2p": {"electrons_per_atom": 4.9, "centre_eV": -2.28, "lower_mark_eV": -5.8, "upper_mark_eV": -0.4}}, "shares_within_0.3_eV_of_the_valence_band_top_percent": {"O 2p": 96, "Y 4d": 1, "Ga 4p": 1, "the rest": 2}, "shares_within_0.3_eV_of_the_conduction_band_bottom_percent": {"Ga 4s": 32, "O 2p": 11, "Ga 4p": 6, "Y 4d": 3, "the rest": 47}, "shares_of_the_highest_filled_state_percent": {"O 2p": 98, "the rest": 2}, "shares_of_the_lowest_empty_state_percent": {"Ga 4s": 33, "O 2p": 9, "Ga 4p": 4, "Y 4d": 3, "the rest": 51}}, "ground_state": {"method": "r²SCAN", "program": "our DFT code", "energy_above_hull_meV_per_atom": 83, "magnetic_order": "none"}, "notes_on_the_results": {"notes": ["The rest of the states lies in shells that aren't named, such as most elements' outer s, or in no orbital, as between the atoms. At the conduction-band bottom it is so large that the named shells are a poor description. Most metals' empty p shells aren't projected on, so their neighbours' counts and shares take in part of that weight."]}, "run_times": {"this_property": ["Our DFT code, r²SCAN single point with density of states (20 atoms, 80 k-points, 891-point k-mesh for the density of states): 30 s on 16 vCPUs (AMD EPYC)."]}}